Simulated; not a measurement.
{"fragment": "SiFN(CH3)2", "formula": "SiC2H6NF", "face": "Ti₅Si₃(0001)", "about": "Part of a network of reactions for the thermal atomic layer deposition of Ti5Si3 on itself. The slab was cut from the crystal at rev-vdW-DF2's lattice (a = 7.444, c = 5.105 Å), and is 7.7 Å thick, with its lowest 53% of atoms held and Si and Ti outermost. In rev-vdW-DF2 it had the lowest surface energy of 13 endings of 3 low-index faces that aren't polar, each in its smallest cell, at chemical potentials midway between those of the film's equilibria with its two neighbouring solids. It's a magnet in rev-vdW-DF2, with up to 0.3 μB on an atom, and the learned potentials that proposed its structures take no spin. In rev-vdW-DF2's tests of this slab with Cl, CO and an adatom, a finer k-mesh than the energies' moved an energy of adsorption by up to 0.005 eV (0.2%), and more held layers by 0.08 eV (3.8%), where the percentages are of those energies' mean size. The moments lie in the slab's held underside, and the calculated crystal has none. They vary by a few μB a cell with the method and the k-mesh, at little cost in energy. r²SCAN+rVV10 would make the clean slab a stronger magnet, and 10 meV an atom lower than without spin, but that state isn't used.", "method": "Plane-wave PAW DFT. rev-vdW-DF2 made the structures and vibrations, from starts that learned potentials proposed, and r²SCAN+rVV10, optB88-vdW and RPBE are single points on those structures. optB88-vdW is close kin to rev-vdW-DF2, so their agreement shows little, and RPBE has no dispersion, so it binds large fragments too weakly. A star marks what is adsorbed. Each fragment is alone in its cell on a clean face, where a film that grows is crowded and rough. Energies are electronic, with no zero-point energy unless they say so. The slab is Ti54Si36, with its lowest 48 atoms held, in a cell of 1.44 nm² by 25 Å, with a dipole correction. Its k-mesh is 2×2 shifted for structures and 3×3 shifted for energies, which are extrapolated from a Gaussian smearing of 0.2 eV. Each energy had a search for lower electronic states. rev-vdW-DF2's also tested for a magnet, and the other methods have spin only where it found one. Free molecules and solids were relaxed in rev-vdW-DF2 too, in cells and meshes of their own, and each method has one cutoff for them and the slab. Atoms count as bonded within 1.22 times the sum of their covalent radii plus 0.1 Å, and hollows of different stacking aren't told apart. Wavenumbers are with the slab held still, so by the reduced mass the stretch of a bond to one of its atoms is too low, by up to about half where that atom is much the lighter.", "search": "The learned potential PET-MAD relaxed 112 starts, which were made by docking it at random sites. It then tried 96 changes to the lowest. Another learned potential relaxed 144 more starts. DFT relaxed 2 of the proposed structures.", "known_errors": ["Against 9 binding energies of H, O and small molecules on Ru, Rh and Ir, derived from measurements, the mean absolute error was 0.33 eV (29% of the mean size) in rev-vdW-DF2, 0.49 (43%) in r²SCAN+rVV10, 0.33 (29%) in optB88-vdW and 0.29 (25%) in RPBE. In rev-vdW-DF2, all of them were too strong. RPBE's error is mostly that of NH₃ and two alkanes, which it binds too weakly or not at all. In rev-vdW-DF2, 7 differences between them of over 0.2 eV (0.61 on average) were 25% off, and 100% had the right sign. So rev-vdW-DF2 missed our pass mark (0.2 eV and 25%, with differences under 50% off and 85% right in sign). Trends between faces are barely tested. No measured case had a halogen, a precursor or a large ligand, or was on Mo or a compound.", "A random 75 early fragments were searched again, about three times as hard and from another seed. In rev-vdW-DF2 that found a state over 0.1 eV lower (3% of a mean formation energy) in 6 of them, by at most 0.8 eV. The larger ones among them had had about 50 to 65 starts on PET-MAD, where later ones have 112."], "first_starts_that_became_something_else_on_PET-MAD": {"SiN(CH3)2* + F*": 5}, "formation_energy_eV": {"reaction": "2 CH4(g) + NH3(g) + SiH4(g) + HF(g) → SiFN(CH3)2* + 5 H2(g)", "rev-vdW-DF2": -1.87, "r²SCAN+rVV10": -1.73, "optB88-vdW": -1.93, "RPBE": -0.08, "range": "1.85 eV, 132% of their mean size (0.20 eV without RPBE)", "signs": "agree"}, "in_rev-vdW-DF2": {"bonded": "N to 1 Ti; Si to 3 Ti; F to 1 Ti", "bonds_to_the_slab_Å": {"N5–Ti(s)": [2.27], "Si10–Ti(s)": [2.44, 2.66, 2.71], "F11–Ti(s)": [2.15]}, "own_bonds_Å": {"C1–N5": 1.48, "N5–C6": 1.49, "N5–Si10": 1.83, "Si10–F11": 1.76}, "bader_charge_e": -0.87, "bader_charges_e": {"C1": 0.3, "N5": -1.4, "C6": 0.29, "Si10": 0.71, "F11": -0.86}, "work_function_eV": {"clean": 4.54, "with_it": 4.27}, "d_band_centre_of_the_bonded_atoms_when_clean_eV": 0.95, "moment_of_the_cell_μB": {"clean": 2.07, "with_it": 2.69}, "largest_move_of_a_slab_atom_Å": 0.18, "wavenumbers_cm-1": "90 113 145 180 190 225 234 236 249 273 319 365 437 545 570 900 1010 1078 1096 1129 1209 1386 1412 1419 1432 1436 1450 2909 2911 2975 2977 3019 3041", "structure_Å": "C1 0.00 0.00 2.93; H2 -0.18 -0.20 4.00; H3 -0.89 0.48 2.51; H4 0.85 0.69 2.84; N5 0.31 -1.26 2.22; C6 1.43 -1.93 2.94; H7 2.36 -1.35 2.78; H8 1.21 -1.98 4.02; H9 1.58 -2.94 2.56; Si10 -1.05 -2.39 1.73; F11 -2.41 -1.33 2.06; Ti(s) 0.51 -1.15 -0.03; Ti(s) -1.09 -3.93 -0.16; Ti(s) -2.66 -1.17 -0.07"}, "doubts": ["Some of these results are doubtful; see the notes after them."], "notes_on_the_results": {"doubts": ["It has no spin in r²SCAN+rVV10, which would make the slab a stronger magnet. Its energy includes rev-vdW-DF2's change with spin less the clean slab's, of -0.01 eV.", "It had the program's warning on its electronic state: unconfirmed state."]}, "run_times": ["a search for a fragment's poses with the learned potential PET-MAD (101 atoms): 689 s on 16 vCPUs (Intel Xeon).", "relaxations with a learned potential, and not DFT (101 atoms): 33 s on one shared H100.", "rev-vdW-DF2 relaxation of a slab, 3 runs (90 to 101 atoms): 360 to 4,597 s each on 16 vCPUs (AMD EPYC, Intel Xeon).", "rev-vdW-DF2 single point on a slab, with a search for lower electronic states, 4 runs (90 to 101 atoms): 38 to 9,352 s each on 16 vCPUs (AMD EPYC, Intel Xeon).", "r²SCAN+rVV10 single point on a slab, with a search for lower electronic states, 2 runs (90 to 101 atoms): 201 to 334 s each on 16 vCPUs (AMD EPYC, Intel Xeon).", "optB88-vdW single point on a slab, with a search for lower electronic states (90 atoms): 889 s on 16 vCPUs (AMD EPYC).", "RPBE single point on a slab, with a search for lower electronic states (90 atoms): 1,175 s on 16 vCPUs (AMD EPYC).", "rev-vdW-DF2 single point on a slab, with a search for lower electronic states (101 atoms): 751 s on 32 vCPUs (AMD EPYC).", "rev-vdW-DF2 force constants of an adsorbate by finite differences in the DFT code, 2 runs (101 atoms): 1,891 to 2,316 s each on 16 vCPUs (AMD EPYC, Intel Xeon).", "optB88-vdW single point on a slab, with a search for lower electronic states (101 atoms): 870 s on 32 vCPUs (Intel Xeon).", "RPBE single point on a slab, with a search for lower electronic states (101 atoms): 509 s on 32 vCPUs (AMD EPYC)."]}